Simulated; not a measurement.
{"property": "adsorption energy", "adsorbate": "Hacac", "adsorbate_name": "acetylacetone (enol)", "adsorbate_formula": "C5H8O2", "surface": "bare NiO(100)", "series": ["Adsorption of Hacac on bare oxides, changing the oxide"], "definition": "The energy of the slab with one adsorbate, less those of the relaxed clean slab and the free adsorbate, so that a negative one means binding. It has no zero-point, thermal or spin–orbit term.", "method": "Plane-wave PAW DFT, with a dipole correction and Gaussian smearing of 0.01 eV, extrapolated to none. r²SCAN+rVV10 relaxed the slabs at a cutoff of 570 eV with the Γ point. rev-vdW-DF2, RPBE-D3 and HSE06-D3 are self-consistent single points on those structures, at 510 eV. D3 is the dftd3 library's, with zero damping for RPBE and Becke–Johnson damping for HSE06. The free adsorbate is in a box, at Γ, relaxed from a conformer that the learned potential OrbMol chose. The DFT code's cutoffs are the middle of a smooth edge, and its single points have its search for lower electronic states. Its runs with the adsorbate are spin-polarised, with a free moment.", "slab": "The slab was cut from the bulk crystal, with 3 planes, of which the lowest is held. Its (111) planes of Ni have opposed moments, and the lattice is cubic, at that state's relaxed volume. Its back is bare and relaxed. Its cell has 48 Ni and 48 O, and one adsorbate on one side, which is 0.73 per nm².", "search": "The learned potential PET-MAD with D3, the learned potential PET-OMat with D3 and another learned potential proposed poses from 320 starts and 96 further moves. DFT took a few steps in 10 trials, and went on to relax 4. The search was for the whole molecule, and didn't look for its reactions, whose products may lie much lower. Starts were put in contact, so a barrier may lie between the gas and a structure here.", "known_errors": "Against 25 measured energies of small molecules on bare MgO, TiO₂ and ZnO, r²SCAN+rVV10 passed our check. It missed them by 0.12 eV on average (20% of their mean), always binding too strongly, and changes between like cases by 0.08 eV (23%). The other methods' errors in the energies were 9% in rev-vdW-DF2, 17% in RPBE-D3, 24% in HSE06-D3 and 19% in ωB97M-V. None of those faces was magnetic, so this case counts as unchecked. In 76 adsorptions of molecules on silicon and, less often, its oxide and nitride, mostly weak ones, the mean differences from our values corrected to CCSD(T) were 8% (0.05 eV) for r²SCAN+rVV10, 10% for rev-vdW-DF2, 12% for ωB97M-V, 15% for RPBE-D3 and 17% for HSE06-D3. In 70 random cases, two searches that were at least as thorough as this one differed by over 0.05 eV in five (by up to 1.2 eV, or about 50%), and in a sixth only one of them found a minimum with the molecule whole. So a lower structure is missed in a few per cent or more. In 25 cases, 1.3 to 2 times the area moved the energy by 0.02 eV on average (1%), and 0.19 at most. In 27 cases on nine crystalline faces, a slab half as thick again moved it by 0.01 eV on average (1%) and 0.08 at most, but on rutile TiO₂(110) the thickness moved it by up to 0.3 eV (12%).", "notes": ["No Hubbard U is applied to Ni."], "adsorption_energy_eV": {"r²SCAN+rVV10": -1.27, "rev-vdW-DF2": -1.01, "RPBE-D3": -0.93, "HSE06-D3": -1.08}, "agreement": "The 4 functionals agree on the sign. They span 0.34 eV, or 27% of r²SCAN+rVV10's value.", "log10_of_the_desorption_rate_per_s": {"about": "Only an estimate, which takes the binding energy for the barrier. Its prefactor of 1e16 per second is assumed, and could be off by two or three powers of ten. Each 0.1 eV of error in the energy is about another, and r²SCAN+rVV10 mostly binds too strongly, so the true rate is probably higher, and may lie outside the range. A reaction may come first.", "150 °C": {"r²SCAN+rVV10": 1, "range_over_the_functionals": [1, 5]}, "300 °C": {"r²SCAN+rVV10": 5, "range_over_the_functionals": [5, 8]}}, "in_r²SCAN+rVV10": {"geometry": {"about": "A bond here is a distance within 0.4 Å of the sum of two covalent radii, or 0.3 Å with H.", "binding": "2 of its O are each bonded to 1 Ni of the surface.", "bonds_to_the_surface": {"adsorbate O (which had bonds to 1 C) to surface Ni (which had bonds to 5 O)": {"ang": [2.15], "bond_index_ICOBI": [0.14]}, "adsorbate O (which had bonds to 1 C and 1 H) to surface Ni (which had bonds to 5 O)": {"ang": [2.22], "bond_index_ICOBI": [0.12]}}, "height_of_its_lowest_O_over_the_outermost_Ni_and_O_ang": 2.21, "its_most_changed_bonds_free_and_adsorbed_ang": {"C–O": [[1.254, 1.271], [1.312, 1.326]], "C–C": [[1.501, 1.489], [1.486, 1.477], [1.426, 1.419], [1.376, 1.376]]}, "angles_free_and_adsorbed_deg": {"at its bonded O": [[104.2], [105.1]]}, "largest_move_in_the_slab_but_for_H_ang": {"Ni": 0.08}, "shortest_distance_to_its_periodic_images_ang": 5.43}, "parts_of_the_energy_eV": {"straining_the_slab": 0.08, "straining_the_adsorbate": 0.04, "between_its_periodic_images_without_the_slab": 0.0, "joining_the_two_in_those_shapes": -1.39}, "rVV10's_term_within_the_whole_eV": -0.51, "bader_charges_e": {"net_on_the_adsorbate's_atoms": 0.0, "at_its_closest_bonds_before_and_after": {"adsorbate O (which had bonds to 1 C)": [-1.2, -1.22], "adsorbate O (which had bonds to 1 C and 1 H)": [-1.2, -1.21], "surface Ni (which had bonds to 5 O)": [1.25, 1.29]}}, "dipole_of_the_free_adsorbate_debye": 3.12, "shift_of_the_vacuum_level_on_adsorption_eV": -0.74, "moments_muB": {"free_adsorbate": 0.0, "clean_slab": 0.0, "slab_with_the_adsorbate": 0.0, "of_which_on_the_adsorbate_by_hirshfeld": 0.02, "sum_of_the_slab's_atoms'_sizes_clean_and_covered": [77.9, 77.9]}, "structure": {"about": "In Å, from the slab's nearest atom, with z along the outward normal.", "cell_ang": [[11.737, 0.0, 0.0], [0.0, 11.737, 0.0], [0.0, 0.0, 25.0]], "adsorbate": ["C -1.05 1.71 3.13", "C 0.24 1.03 2.82", "O 0.20 -0.04 2.14", "C 1.48 1.57 3.25", "C 2.66 0.99 2.87", "C 4.01 1.52 3.16", "O 2.66 -0.13 2.16", "H -1.71 1.01 3.65", "H -1.54 1.94 2.17", "H -0.92 2.62 3.72", "H 1.50 2.48 3.84", "H 4.50 1.72 2.20", "H 3.96 2.43 3.76", "H 4.60 0.77 3.68", "H 1.66 -0.37 2.04"], "nearest_atoms_of_the_slab": ["Ni 0.00 0.00 0.00", "Ni 2.96 0.00 -0.03", "O 4.43 1.48 -0.06", "O -1.47 1.49 -0.07", "O 1.48 -1.49 -0.08", "O 1.48 1.50 -0.09", "Ni -2.93 2.95 -0.09", "Ni 0.01 2.95 -0.10", "Ni 5.88 2.95 -0.09", "Ni 2.94 2.95 -0.09", "O -1.47 -1.48 -0.08", "O 4.43 -1.47 -0.08", "Ni 5.88 0.00 -0.09", "Ni -2.92 0.00 -0.09", "O -1.45 4.41 -0.06", "O 4.42 4.41 -0.06", "Ni 2.95 -2.93 -0.09", "O 7.35 1.47 -0.06", "Ni 0.01 -2.93 -0.09"]}}, "orbital_levels_from_the_vacuum_eV": {"about": "A thin slab's edges differ from a thick crystal's, and may be those of either face. An empty level within 1.2 eV of the vacuum is left out.", "r²SCAN+rVV10": {"clean_slab_over_the_whole_zone": {"highest_filled": -4.78, "lowest_empty": -2.9}, "free_adsorbate": {"highest_filled": -6.14, "lowest_empty": -2.11}, "with_the_adsorbate_on_the_mesh": {"highest_filled": -4.04, "lowest_empty": -2.71, "shares_of_those_on_the_adsorbate": [0.0, 0.86]}}, "HSE06": {"clean_slab_over_the_whole_zone": {"highest_filled": -5.59, "lowest_empty": -2.0}, "free_adsorbate": {"highest_filled": -6.67, "lowest_empty": -1.78}, "with_the_adsorbate_on_the_mesh": {"highest_filled": -4.86, "lowest_empty": -2.28, "shares_of_those_on_the_adsorbate": [0.0, 0.93]}}}, "runs_below": "They are those on the slab with its adsorbate, and any that ran out of memory. The references' had like inputs, and are left out with their warnings. The first steps were stopped after six on purpose, which the DFT code can call a failure.", "run_times": ["relaxations with a learned potential, and not DFT (111 atoms): 22 s on one shared H100.", "search for poses with the learned potential PET-MAD-S 1.6.0 and D3 (111 atoms): 879 s on 16 vCPUs (Intel Xeon).", "search for poses with the learned potential PET-OMat-S 1.0.0 and D3 (111 atoms): 1,458 s on 16 vCPUs (Intel Xeon).", "r²SCAN+rVV10 first steps from several poses in the DFT code, 3 runs (111 atoms): 533 to 1,546 s each on 8 vCPUs (AMD EPYC, Intel Xeon).", "r²SCAN+rVV10 relaxation, 4 runs (111 atoms): 188 to 1,152 s each on 8 vCPUs (AMD EPYC, Intel Xeon).", "r²SCAN+rVV10 single point, 2 runs (111 atoms): 449 to 515 s each on 8 vCPUs (AMD EPYC, Intel Xeon).", "rev-vdW-DF2 and RPBE single points (111 atoms): 378 s on 8 vCPUs (Intel Xeon).", "run in the DFT code that needed more memory: 1,839 s on 8 vCPUs (Intel Xeon).", "HSE06 single point (111 atoms): 745 s on 16 vCPUs (AMD EPYC)."]}